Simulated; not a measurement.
{"material": "amorphous Ga₁₉S₈₁", "family": "infrared chalcogenide glasses", "design": {"base": "S", "second": "Ga", "second_percent": 19, "third": null, "third_percent": 0, "fourth": null, "fourth_percent": 0}, "nominal_atomic_percent": {"Ga": 19.0, "S": 81.0}, "method": "One cell of this glass, which learned potentials quenched from the melt and DFT then relaxed. One cell's values scatter about the glass's. The melts were cooled under a load, which was chosen to bring six trial glasses near their measured densities. So fast a quench leaves more disorder than a real glass has, and the composition may really crystallise or unmix. VASP then calculated the cells in r²SCAN+rVV10 at one k-point, without spin. A cell counts as relaxed if no force is over 0.15 eV/Å. A learned potential proposes how the ions follow a strain or a field, and directions in which it slides are pinned. That can leave one cell's modulus a fifth too high. The moduli are Voigt's averages, an upper bound. Neighbours are counted within 0.4 Å of the sum of their covalent radii but not across four-membered rings, and their means are over the atoms. The mean bond length averages each kind of bond's median. The formation energy is from the elements' crystals and molecules, whose runs had their own cutoff and k-meshes, with no correction. The electrons' responses are plain r²SCAN's. The spectrum is of independent electrons on a finer mesh, with the empty bands raised by HSE06's shift. Tauc's line is fitted where α is 100,000 to 400,000 per cm. The index is at 1550 nm, from that spectrum alone. The index leaves out the defects' absorption, below the Tauc gap or under 0.25 eV in r²SCAN. A nearly gapless cell's index can be a fifth from the others'.", "check_against_measurements": {"summary": "Against measurements on chalcogenide films and glasses, this method's mean error, and its root-mean-square error in a change, were: density 3% low and 4% (32 cases, and 1 with no value); Young's modulus 14% low and 20% (32 cases); index 7% high and 11% (18 cases); dielectric constant κ 4% high and 24% (8 cases, and 2 with no value); Tauc gap 22% low and 29% (27 cases). Over amorphous materials of all sorts, they were 1% high and 2% for 50 bond lengths, and 1% high and 13% for 53 coordination numbers. Between like materials the Tauc gap did no better than predicting no change. There were too few cases to judge dielectric constant κ. No formation energy or thermal conductivity was compared.", "properties": {"density": {"bar": "met", "least_change_taken_as_resolved": "10%"}, "Young's modulus": {"bar": "missed, with an error in a change of 20%, against a bar of 13% and 44% for predicting no change", "least_change_taken_as_resolved": "22%"}, "refractive index": {"bar": "missed, with an error in a change of 11%, against a bar of 3.5% and 22% for predicting no change", "least_change_taken_as_resolved": "13%"}, "mean bond length": {"bar": "missed, with an error in a change of 2.7% among films, against a bar of 2% and 22% for predicting no change", "least_change_taken_as_resolved": "4%"}, "mean coordination number": {"bar": "missed, with an error in a change of 13% (15% among films), against a bar of 10% and 69% for predicting no change", "least_change_taken_as_resolved": "17%"}}, "failed": {"Tauc gap, between like materials": "an error in a change of 29%, against a bar of 9% and 24% for predicting no change"}}, "atoms_in_the_cell": {"Ga": 20, "S": 83}, "density_g_per_cm3": 2.655, "youngs_modulus_gpa": 19.578, "mean_coordination": 2.505, "mean_bond_length_angstrom": 2.203, "formation_energy_ev_per_atom": -0.231, "bulk_modulus_gpa": 16.486, "shear_modulus_gpa": 7.518, "failures": [], "structure_from_the_learned_potential": {"cubic_cell_side_angstrom": 13.626, "positions_angstrom": {"Ga": [[1.683, 6.652, 1.549], [3.584, 12.63, 13.147], [13.565, 6.546, 6.709], [9.102, 3.364, 6.062], [9.322, 10.343, 10.731], [12.458, 9.071, 5.444], [10.507, 10.832, 7.341], [12.305, 8.712, 9.351], [9.186, 13.586, 9.342], [2.885, 0.534, 6.305], [5.576, 9.956, 9.336], [12.46, 11.881, 10.106], [10.975, 2.301, 3.458], [6.684, 12.248, 6.651], [6.498, 13.026, 11.263], [4.913, 7.46, 0.119], [5.451, 7.018, 7.313], [0.391, 5.39, 11.15], [5.387, 5.392, 2.548], [3.168, 12.661, 9.239]], "S": [[1.886, 5.3, 6.75], [5.023, 3.438, 3.605], [12.785, 3.244, 4.662], [9.549, 12.115, 3.033], [3.736, 7.959, 6.11], [6.461, 3.014, 0.75], [0.174, 13.513, 11.018], [0.237, 12.956, 12.999], [5.742, 7.565, 3.246], [10.325, 9.617, 5.497], [3.002, 6.208, 5.335], [0.03, 10.776, 4.449], [10.219, 5.24, 5.437], [4.847, 1.398, 7.024], [9.531, 1.508, 4.945], [6.996, 4.993, 0.956], [12.214, 9.281, 1.78], [10.725, 1.795, 9.039], [1.778, 8.249, 3.205], [4.215, 13.509, 11.111], [6.87, 10.404, 5.309], [10.286, 12.399, 10.983], [9.376, 3.191, 8.382], [3.685, 5.711, 0.937], [12.942, 7.028, 4.606], [0.455, 1.779, 4.143], [10.116, 8.964, 12.386], [5.514, 11.72, 0.354], [9.349, 9.926, 0.405], [4.045, 3.917, 11.302], [6.66, 8.057, 1.499], [3.7, 9.663, 10.61], [11.908, 0.579, 2.252], [12.824, 4.597, 12.99], [1.232, 3.32, 1.622], [10.174, 8.884, 1.944], [3.313, 0.98, 0.75], [12.184, 5.365, 8.122], [4.976, 4.13, 9.477], [1.738, 0.372, 8.196], [5.384, 7.321, 11.573], [6.283, 0.679, 5.763], [8.89, 12.469, 7.4], [6.587, 2.431, 2.71], [2.239, 2.288, 4.913], [6.977, 4.006, 6.734], [1.842, 6.973, 11.82], [12.344, 12.012, 7.878], [6.816, 8.512, 8.209], [2.388, 2.741, 10.928], [2.243, 10.614, 9.541], [10.239, 3.506, 1.678], [3.428, 9.304, 2.607], [0.013, 8.715, 7.492], [2.447, 12.68, 3.244], [12.614, 11.072, 2.716], [3.657, 9.377, 0.61], [12.223, 6.4, 9.909], [1.631, 11.475, 13.235], [4.893, 11.659, 7.951], [7.9, 4.132, 11.262], [10.004, 3.994, 11.531], [3.154, 12.214, 5.077], [3.972, 0.3, 2.525], [6.766, 13.277, 13.506], [6.43, 11.241, 3.471], [12.986, 9.902, 11.082], [6.714, 5.81, 5.828], [7.991, 5.951, 10.327], [4.092, 5.83, 8.786], [0.089, 2.873, 13.468], [10.209, 13.344, 1.523], [10.429, 5.477, 2.169], [0.734, 7.685, 13.398], [7.314, 0.953, 9.928], [7.615, 12.884, 3.345], [10.593, 2.147, 11.267], [9.181, 5.834, 3.747], [1.067, 3.77, 9.742], [7.064, 10.764, 10.966], [0.383, 4.914, 2.451], [10.042, 9.14, 8.924], [7.464, 7.364, 11.688]]}}, "structure_relaxed_by_dft": {"cubic_cell_side_angstrom": 13.637, "positions_angstrom": {"Ga": [[1.761, 6.572, 1.536], [3.632, 12.736, 13.09], [0.013, 6.723, 7.008], [9.201, 3.418, 6.28], [9.179, 10.314, 10.811], [12.674, 9.13, 5.592], [10.537, 10.747, 7.423], [12.2, 8.71, 9.579], [9.192, 13.514, 9.313], [2.951, 0.714, 6.247], [5.43, 10.012, 9.258], [12.361, 11.849, 10.289], [10.81, 2.388, 3.459], [6.7, 12.294, 6.622], [6.482, 13.091, 11.144], [4.901, 7.253, 13.567], [5.425, 7.065, 7.192], [0.171, 5.28, 11.297], [5.612, 5.305, 2.311], [3.16, 12.743, 9.144]], "S": [[2.188, 5.384, 7.129], [5.59, 3.364, 3.486], [12.715, 3.321, 4.591], [9.591, 12.033, 3.213], [3.841, 7.812, 5.754], [6.466, 3.021, 0.333], [0.06, 13.53, 11.133], [0.259, 12.965, 13.093], [5.989, 7.503, 2.995], [10.509, 9.567, 5.547], [3.133, 5.943, 5.359], [0.397, 10.733, 4.702], [10.147, 5.444, 5.766], [4.948, 1.554, 6.925], [9.452, 1.602, 5.051], [7.039, 4.988, 0.555], [12.929, 10.019, 1.578], [10.889, 1.562, 9.244], [2.005, 8.135, 3.185], [4.212, 13.596, 11.021], [6.807, 10.391, 5.296], [10.148, 12.359, 11.094], [10.104, 3.254, 8.521], [3.717, 5.538, 0.882], [13.241, 7.02, 4.848], [0.396, 1.872, 4.135], [9.835, 8.856, 12.481], [5.569, 11.885, 0.322], [9.753, 9.853, 0.629], [3.8, 3.959, 11.147], [6.707, 8.021, 1.185], [3.47, 9.562, 10.366], [11.751, 0.695, 2.192], [12.539, 4.619, 13.114], [1.081, 3.308, 1.565], [11.175, 8.93, 1.763], [3.277, 1.126, 0.592], [12.311, 5.393, 8.246], [4.508, 4.179, 9.252], [1.713, 0.424, 8.068], [5.324, 7.342, 11.37], [6.329, 0.707, 5.687], [8.908, 12.378, 7.376], [6.775, 2.259, 2.198], [2.149, 2.48, 4.908], [7.227, 4.004, 7.357], [1.753, 6.793, 11.873], [12.311, 11.984, 8.05], [6.712, 8.455, 8.26], [2.194, 2.692, 11.048], [2.07, 10.786, 9.538], [9.974, 3.75, 1.847], [3.541, 9.266, 2.465], [0.04, 8.826, 7.805], [2.603, 12.813, 3.137], [12.936, 11.388, 3.116], [3.791, 9.294, 0.497], [12.076, 6.369, 10.045], [1.714, 11.527, 13.27], [4.821, 11.709, 7.838], [7.65, 3.954, 10.951], [9.704, 3.807, 11.562], [3.401, 12.457, 4.933], [3.962, 0.574, 2.388], [6.866, 13.376, 13.374], [6.374, 11.243, 3.48], [12.865, 9.895, 11.326], [6.297, 5.278, 6.092], [7.811, 5.759, 10.068], [3.54, 5.933, 8.655], [13.356, 2.868, 13.599], [10.258, 13.089, 1.596], [10.317, 5.658, 2.49], [0.785, 7.661, 13.455], [7.266, 0.896, 9.652], [7.629, 12.817, 3.339], [10.303, 1.98, 11.565], [9.109, 6.035, 4.087], [0.795, 3.64, 9.864], [6.91, 10.787, 10.9], [0.367, 4.914, 2.461], [9.963, 9.089, 9.019], [7.388, 7.208, 11.461]]}}, "run_times": ["melt and quench on a learned NEP in LAMMPS, and an anneal on PET-MAD-S 1.6, 6 runs (97 to 104 atoms): 1,184 to 1,416 s each on 4 vCPUs (AMD EPYC).", "r²SCAN+rVV10 relaxation in VASP, 6 runs (97 to 104 atoms): 1,093 to 2,733 s each on 16 vCPUs (AMD EPYC, Intel Xeon).", "a step, with no result, 4 runs: 123 to 225 s each on 16 vCPUs (AMD EPYC).", "r²SCAN+rVV10 elastic constants in VASP, with no result, 3 runs: 362 to 497 s each on 16 vCPUs (AMD EPYC).", "HSE06 levels in VASP, 4 runs (97 to 104 atoms): 539 to 1,912 s each on 16 vCPUs (AMD EPYC, Intel Xeon).", "r²SCAN optical spectrum in VASP, 4 runs (97 to 104 atoms): 692 to 847 s each on 16 vCPUs (AMD EPYC, Intel Xeon).", "r²SCAN+rVV10 elastic constants in VASP, 3 runs (97 to 103 atoms): 1,164 to 1,525 s each on 16 vCPUs (AMD EPYC, Intel Xeon)."]}